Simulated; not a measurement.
{"formula": "NaBa4Bi3O", "space_group": "I4/mcm", "property": "electric field gradients and quadrupole couplings", "method": {"name": "r²SCAN+rVV10", "program": "dft", "known_error": "In our tests on 74 crystals, 83 quadrupole couplings of various elements lay typically 10% from the measured ones, and within 25% four times in five, though small ones can be far off."}, "notes": ["The gradients are for atoms at rest. Vzz is the tensor's principal value of largest size. A coupling is the size of eQVzz/h, for the isotope's tabulated quadrupole moment Q (Stone, IAEA, INDC(NDS)-0833, 2021, and for Bi arXiv:2503.19488). A site's number counts its element's sites in the structure's order. The gradients are calculated with harder PAW data than usual, which can change the gradients at elements other than Bi by about a tenth.", "Spin–orbit coupling is left out, which can move the gradients at and beside Bi. In our tests it moved some heavy elements' by next to nothing, and Bi's in Bi₂Se₃ by over half.", "The remaining notes are on the crystal's structure and ground state.", "Without spin–orbit coupling, the gap in r²SCAN+rVV10 of a compound of Pb, Bi or Po can be far wider than the real one, as it is in PbTe and Bi₂Te₃.", "With spin–orbit coupling a gap in r²SCAN+rVV10 is usually too narrow, so it needn't be nearer the real one than the gap without."], "caution": "Some of these results are doubtful; see the notes after them.", "structure": {"cell": {"a": 8.742, "c": 16.995}, "sites": [["Na", "4c", 0, 0, 0], ["Ba", "16l", 0.1584, 0.6584, 0.1547], ["Bi", "4a", 0, 0, 0.25], ["Bi", "8h", 0.3749, 0.8749, 0], ["O", "4b", 0, 0.5, 0.25]], "relaxed_in": "r²SCAN+rVV10", "starting_structure": "a guess, made by putting other elements into another crystal's structure, and relaxing or resizing it with learned potentials"}, "values": {"sites": {"Na": {"Vzz_1e21_V_per_m2": 0.96, "asymmetry": 0.0, "isotope": "23Na", "quadrupole_coupling_size_MHz": 2.4, "highest_NQR_line_MHz": 1.2}, "Ba": {"Vzz_1e21_V_per_m2": -9.14, "asymmetry": 0.92, "isotope": "137Ba", "quadrupole_coupling_size_MHz": 52.2, "highest_NQR_line_MHz": 29.6}, "Bi1": {"Vzz_1e21_V_per_m2": 18.8, "asymmetry": 0.0, "Vzz_axis": "along c", "isotope": "209Bi", "quadrupole_coupling_size_MHz": 191, "highest_NQR_line_MHz": 31.9}, "Bi2": {"Vzz_1e21_V_per_m2": 106, "asymmetry": 0.2, "Vzz_axis": "at right angles to c (towards a neighbouring Bi)", "isotope": "209Bi", "quadrupole_coupling_size_MHz": 1086, "highest_NQR_line_MHz": 180}, "O": {"Vzz_1e21_V_per_m2": -0.28, "asymmetry": 0.0, "isotope": "17O", "quadrupole_coupling_size_MHz": 0.173, "highest_NQR_line_MHz": 0.052}}}, "ground_state": {"method": "r²SCAN+rVV10", "program": "dft", "energy_above_hull_meV_per_atom": 0, "magnetic_order": "none"}, "notes_on_the_results": {"notes": ["By Löwdin's projections, Bi1's p orbital along the axis of Vzz holds 1.34 electrons, and the two across it 1.33 each on average; Bi2's p orbital along the axis of Vzz holds 0.91 electrons, and the two across it 1.44 each on average. These counts move charge from anions to cations, so they compare only between sites with like neighbours, and to about 0.03 electron. In our tests such counts followed large changes of a gradient, but not always those of about 10%.", "Where the asymmetry is near 1, Vzz's sign and axis say little."]}, "run_times": {"this_property": ["r²SCAN+rVV10 single point with electric field gradients (18 atoms, 75 k-points, 800 eV cutoff): 32 s on 16 vCPUs (AMD EPYC).", "r²SCAN+rVV10 single point (18 atoms, 75 k-points): 44 s on 4 vCPUs (Intel Xeon).", "Together these used 11 vCPU-minutes."]}}